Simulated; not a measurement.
{"formula": "Fe3B", "space_group": "Pnma", "property": "relaxed structure and formation energy", "method": {"name": "r²SCAN", "program": "dft", "known_error": "On magnetic metals in our tests, it missed measured formation enthalpies by 0.08 eV per atom and volumes by 2% on average."}, "notes": ["A learned potential took the relaxation's first steps, and DFT finished it. No distortion of lower symmetry was looked for, except any that an order of spins or orbitals brings, so the crystal may be unstable against one.", "The hull is built from a list of measured and predicted phases of these elements, in the same method. Most of those were relaxed by a learned potential and then loosely by DFT, which in a few left the potential's cell as it was.", "In our tests the cohesive energies of 22 transition metals missed by 0.4 eV per atom on average, and a compound carries its elements' errors in proportion.", "The states at the Fermi level are averaged over about 0.1 eV.", "A label such as Fe1 counts that element's sites, in the structure's order.", "The formation energy is relative to ferromagnetic bcc Fe and α-rhombohedral B.", "r²SCAN puts the magnetic metals Cr, Fe and Co too low in energy beside many of their compounds, so one that has been made can seem unstable, most of all where that element is among its competing phases. In our tests, the formation energies of CoSb, Co₂P, Zr₂Co, HfCo₂, FeGe, FeSi and Cr₃Si lay about 0.1 to 0.2 eV per atom above measured ones, but those of Pt's alloys with Cr or Fe (CrPt₃, FePt, FePt₃ and Fe₃Pt) lay about as far below.", "r²SCAN can give a metal moments that are too large, or that the real one lacks, and can choose the wrong order."], "values": {"formation_energy_eV_per_atom": -0.161, "energy_above_hull_meV_per_atom": 21, "cohesive_energy_eV_per_atom": 5.21, "band_gap_eV": 0.0, "states_at_fermi_level_per_eV_per_atom": 0.43, "unenhanced_sommerfeld_coefficient_mJ_per_K2_per_mol_of_atoms": 1.01, "density_g_per_cm3": 7.45, "volume_Å3_per_atom": 9.94, "magnetic_order": "ferromagnetic", "kind_of_order_is_decided_in_this_method": true, "net_moment_μB_per_formula_unit": 7.18, "dimensions_of_bonding": 3, "is_polar": false, "nearest_neighbours_Å": {"Fe–B": 2.08}, "neighbours": {"Fe1": "3 B (1 at 2.16, 1 at 2.17 and 1 at 2.40 Å) and 10 Fe (6 at 2.54, 2 at 2.65 and 2 at 2.80 Å)", "Fe2": "3 B (1 at 2.08, 1 at 2.11 and 1 at 2.29 Å) and 11 Fe at 2.42 to 2.89 Å", "B": "9 Fe at 2.08 to 2.40 Å"}, "lowest_mixture_of_other_formulas": [{"formula": "Fe2B", "space_group": "I4/mcm", "share_of_atoms": 0.75, "formation_energy_eV_per_atom": -0.243, "structure_is_from": "the Materials Project"}, {"formula": "Fe", "share_of_atoms": 0.25}], "energy_above_that_mixture_meV_per_atom": 21}, "measured": ["Measured on Fe3B (phase not stated): density 7.383 g/cm³ (X-ray).", "Measured on Fe3B (tetragonal, I-4): density 7.3 g/cm³."], "structure": {"cell": {"a": 5.491, "b": 6.702, "c": 4.322}, "sites": [["Fe", "4c", 0.0195, 0.25, 0.1087], ["Fe", "8d", 0.176, 0.0552, 0.6459], ["B", "4c", 0.386, 0.25, 0.9209]], "relaxed_in": "r²SCAN", "before_relaxation": {"source": "a calculated one from the Materials Project", "space_group": "Pnma", "cell": {"a": 5.406, "b": 6.661, "c": 4.363}, "sites": [["Fe", "4c", 0.0201, 0.25, 0.118], ["Fe", "8d", 0.1758, 0.056, 0.6486], ["B", "4c", 0.382, 0.25, 0.9255]]}}, "notes_on_the_results": {"notes": ["Another structure of this formula, one from the Materials Project in space group I-4, lies 16 meV per atom above the crystal.", "The relaxed crystal is itself among the listed phases, one from the Materials Project, and the Materials Project or the COD lists a sample in its space group."]}, "run_times": {"relaxation_and_ground_state": ["r²SCAN single point, 2 runs (16 atoms): 15 s (280 k-points, light settings) and 32 s (72 k-points, spin-polarised) on 4 vCPUs (AMD EPYC).", "r²SCAN single point, 17 runs (16 atoms, spin-polarised): from 24 s (240 k-points, light settings) to 1.8 min (280 k-points, light settings) on 16 vCPUs, summing to 16 min.", "r²SCAN relaxation, 4 runs (16 atoms, 240 k-points, spin-polarised): from 4.4 min (9 steps) to 7.2 min (13 steps) on 16 vCPUs (AMD EPYC), summing to 26 min.", "r²SCAN single point with band energies (16 atoms, 560 k-points, bands at 246 k-points, spin-polarised): 95 s on 16 vCPUs (AMD EPYC).", "Together these used 12 vCPU-hours."]}}